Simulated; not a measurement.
{"formula": "CeZn", "space_group": "Pm-3m", "property": "optical response and colour of a metal", "method": {"name": "r²SCAN", "program": "dft", "known_error": "In our tests on 21 metals, its reflectance near 633 nm missed the measured one by 4 percentage points in the median, but by 19 to 28 in copper, TiN and AuAl₂, and in an earlier test by 38 in VN."}, "notes": ["The spectrum is that of independent particles, without local fields or spin–orbit coupling. The free electrons' damping isn't calculated, but taken as 0.1 eV. The transitions between bands are smeared by 0.1 eV, and their lifetimes, which would smooth peaks and dips, are left out.", "A reflectance is a flat surface's at normal incidence, and the colour is that of its mirror reflection in daylight. They and ε are means over polarisations. The film is free-standing and has that mean ε, and the sunlight is AM1.5G. The sphere is far smaller than the wavelength, and a value for a range is a mean over photon energy. The dip is the lowest clear local minimum from 390 to 750 nm, and its place is only rough.", "The lowest plasmon is taken as the first energy at which ε₁ rises through zero with an ε₂ under 2, or under 5 if that zero is sharp. The strongest peak of energy loss can lie far higher. Over 8 eV ε₁ often grazes zero, so the plasmon can be many eV wide, and another zero could have counted. Its energy hasn't been tested against measurement.", "The remaining notes are on the crystal's structure and ground state.", "A real form can lie above another if it is made at high pressure or temperature. DFT can also misrank two forms, as r²SCAN puts rutile above anatase, and hcp Co above bcc.", "r²SCAN leaves the 4f electron of trivalent Ce at the Fermi level, which can make an insulator a metal. A partly filled 4f shell has several states in r²SCAN, and a calculation can end in one that is up to 0.1 eV per atom above the lowest.", "r²SCAN can give a metal moments that are too large, or that the real one lacks, and can choose the wrong order."], "caution": "Some of these results are doubtful; see the notes after them.", "values": {"unscreened_plasma_energy_of_free_electrons_eV": 3.38, "lowest_plasmon_eV": 12.37, "interband_onset_eV": null, "reflectance_percent": {"450 nm": 54, "550 nm": 63, "633 nm": 58, "650 nm": 57}, "permittivity_at_633_nm": {"ε1": -3.4, "ε2": 21}, "dip_in_reflectance": {"wavelength_nm": 650, "reflectance_percent": 57}, "interband_ε2": {"0.5 eV": 48, "0.75 eV": 42, "1 eV": 47, "1.25 eV": 36, "1.5 eV": 24, "2 eV": 21, "3 eV": 10, "5 eV": 6.7}, "plasmonic_quality_−ε1/ε2_at_633_nm": 0.16, "colour_CIELAB": {"L*": 82, "a*": -3, "b*": 7, "C*": 8}, "sunlight_absorbed_by_an_opaque_piece_percent": 39, "daylight_through_a_10_nm_film_percent": 25, "width_of_hyperbolic_range_eV": null, "absorption_of_a_small_sphere_in_water_um2_per_um3": {"400 to 700 nm": 19, "700 to 1350 nm": 5.0}, "mean_interband_ε2_from_800_to_2500_nm": 39}, "structure": {"cell": {"a": 3.679}, "sites": [["Ce", "1a", 0, 0, 0], ["Zn", "1b", 0.5, 0.5, 0.5]], "relaxed_in": "r²SCAN", "starting_structure": "a measured one from the Crystallography Open Database"}, "ground_state": {"method": "r²SCAN", "program": "dft", "energy_above_hull_meV_per_atom": 25, "magnetic_order": "antiferromagnetic"}, "notes_on_the_results": {"notes": ["The mean ε₁ first rises through zero at 0.73 eV, but with an ε₂ of 45 that is too damped to count as a plasmon. The lowest zero that is sharp, or has little loss, is the plasmon at 12.37 eV.", "Up to 8 eV, the mean ε₂ of the transitions between bands has a local peak of 11 at 4.6 eV. It is already over 1 at 0.3 eV, the lowest energy that is looked at, so no onset is given. A clear window, in which it stays under 1 just above the plasmon, is looked for only where the plasmon lies under 5 eV.", "At 633 nm, depending on the polarisation, the reflectance runs from 54 to 59%, a contrast of 5 points.", "Between 0.5 and 5 eV, a small sphere of it in water absorbs with its most prominent peak at 3.72 eV, where its cross-section for each volume is 56 μm² per μm³ and ε is −2.5 + 6.0i for the polarisation that absorbs most. By 5 eV that cross-section has risen further, to 79. The sphere's plasmon needs ε₁ near −3.5 and a small ε₂.", "From 0.51 eV to 1.05 eV, ε₁ is negative for one polarisation and positive for another, and that is the widest of several such stretches. But to count as hyperbolic it has to be larger in size than ε₂ in both, and no such range is 0.05 eV wide. Within that stretch it comes nearest at 0.77 eV, where ε is −3.7 + 37i along c and 5.1 + 47i along b.", "These are the figures of the magnetic order that is given, and can change much with that order. The plasma energy and colour can be far off if the moments are false. Correlation, which makes the electrons of a narrow f band heavier, is left out, so the real plasma energies are probably lower. Its magnetic order, with its orbitals, has less symmetry than the structure, and so adds to any difference between polarisations. Domains, or warmth, would average that part out. r²SCAN misplaces the f levels of Ce, so the transitions from or to them are unreliable.", "The order of its spins splits polarisations that the structure makes alike, so its contrast between polarisations and any hyperbolic range may owe something to that order, and aren't given as values.", "The remaining notes are on the crystal's structure and ground state.", "The crystal lies 25 meV per atom above another structure of this formula, one built by analogy in space group Pmma.", "In its magnetic order, a distortion strains the crystal by up to 2.8%, which is averaged out in the structure that is given."]}, "run_times": {"this_property": ["r²SCAN single point with independent-particle optics (4 atoms, 2,028 k-points, 53 empty bands, spin-polarised): 12 min on 4 vCPUs (AMD EPYC)."]}}